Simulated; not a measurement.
{"formula": "C20H16Br2", "space_group": "P-1", "property": "band gap", "method": {"name": "HSE06, without phonons or spin–orbit coupling, but for the values that name the coupling", "program": "dft", "known_error": ""}, "notes": ["Coordinates of k are in the reciprocal axes of the conventional cell."], "values": {"band_gap_eV": 3.89, "gap_type": "indirect", "valence_top_at": "zone-boundary point k = (0, 0.5, 0)", "conduction_bottom_at": "zone-boundary point k = (0.5, 0, 0)", "least_direct_gap_eV": 4.07, "least_direct_gap_at": "Γ", "band_gap_with_spin_orbit_eV": 3.89}, "structure": {"cell": {"a": 4.231, "b": 7.487, "c": 12.464, "alpha": 94.97, "beta": 98.7, "gamma": 95.92}, "sites": [["C", "2i", -0.0026, 0.315, 0.4816], ["C", "2i", 0.0329, 0.6094, 0.4143], ["C", "2i", 0.0303, 0.422, 0.3976], ["C", "2i", 0.0524, 0.1844, 0.8553], ["C", "2i", 0.0751, 0.7276, 0.3273], ["C", "2i", 0.1091, 0.3032, 0.778], ["C", "2i", 0.1821, 0.9628, 0.169], ["C", "2i", 0.3064, 0.8796, 0.3511], ["C", "2i", 0.3614, 0.9959, 0.2734], ["C", "2i", 0.3748, 0.4522, 0.8095], ["H", "2i", 0.0013, 0.1703, 0.4665], ["H", "2i", 0.0589, 0.3588, 0.3185], ["H", "2i", 0.1991, 0.21, 0.9356], ["H", "2i", 0.227, 0.0521, 0.1077], ["H", "2i", 0.4528, 0.9011, 0.4314], ["H", "2i", 0.4558, 0.5134, 0.7412], ["H", "2i", 0.4244, 0.5859, 0.1356], ["H", "2i", 0.4517, 0.8904, 0.707], ["Br", "2i", 0.2372, 0.6568, 0.899]], "relaxed_in": "r²SCAN+rVV10", "starting_structure": "a measured one from the Crystallography Open Database"}, "ground_state": {"method": "r²SCAN+rVV10", "program": "dft", "energy_above_hull_meV_per_atom": 137, "band_gap_eV": 3.21, "magnetic_order": "none"}, "notes_on_the_results": {"notes": ["Spin–orbit coupling doesn't change the gap in r²SCAN on this structure, and so is taken not to change HSE06's."]}, "run_times": {"this_property": ["HSE06 single point with band energies (38 atoms, 20 k-points, bands at 8 k-points): 23 s on 16 vCPUs (AMD EPYC).", "r²SCAN single point, 2 runs (38 atoms): 5 s (30 k-points) and 11 s (108 k-points) on 16 vCPUs (AMD EPYC).", "r²SCAN single point with band energies, 2 runs (38 atoms, 30 k-points): 10 s (bands at 66 k-points) and 17 s (bands at 126 k-points) on 16 vCPUs (AMD EPYC).", "r²SCAN+SOC single point with band energies (38 atoms, 30 k-points, with a search for the band edges over many further k-points): 22 s on 16 vCPUs (AMD EPYC).", "Together these used 23 vCPU-minutes.", "Of these, the runs added for a study of the band edges with spin–orbit coupling (methods run: r²SCAN, r²SCAN+SOC) used 17 vCPU-minutes.", "A calculation may also rest on runs that weren't added for it."]}}